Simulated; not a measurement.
{"formula": "Ba2SmNbO6", "space_group": "Fm-3m", "property": "relaxed structure and formation energy", "method": {"name": "r²SCAN", "program": "our DFT code", "known_error": "On compounds of trivalent lanthanides with 4f in the core in our tests, it missed measured volumes by 1.5% and five formation enthalpies by 0.1 eV per atom on average. Its competing phases and elements may have used any of our builds. Put on one zero, their energies agreed within 0.13 meV per atom in nine of ten, but about one magnetic run in fifty ended in another state."}, "notes": ["A learned potential took the relaxation's first steps, and DFT finished it. No distortion of lower symmetry was looked for, except any that an order of spins or orbitals brings, so the crystal may be unstable against one.", "The hull is built from a list of measured and predicted phases of these elements, in the same method. Most of those were relaxed by a learned potential and then loosely by DFT, which in a few left the potential's cell as it was.", "The formation energy is relative to bcc Ba, rhombohedral Sm, bcc Nb and O₂ molecules.", "A real form can lie above another if it is made at high pressure or temperature. DFT can also misrank two forms, as r²SCAN puts rutile above anatase, and hcp Co above bcc.", "Sm is calculated as trivalent, with its 4f electrons held in the core, so their moment and levels are left out. Its PAW file is pslibrary's, regenerated with an added f projector that was set by agreement with VASP.", "Holding 4f in the core leaves false steps in formation energy from one lanthanide to the next. In our tests against measurement, and relative to La₂O₃, the sesquioxides in plain r²SCAN are bound too weakly by 0.4 eV for each Pr, 0.25 for Nd and 0.1 for Sm, and too strongly by up to 0.1 for Tb to Er and 0.2 for Tm. Gd's and Lu's, with 4f in the valence, are 0.15 and 0.2 too weak on that scale. The steps are smaller in alloys. The energy above the hull mostly cancels these steps. A frozen 4f shell overstates the lanthanides' contraction. In our r²SCAN tests against measured cells, insulators' volumes were typically 2% too large with Pr or Nd and 1 to 2% too small with Dy to Tm, against 0.5% too large with Y, La or Lu. Sm's empty 4f level may really lie below the conduction band, and narrow the gap.", "The gap in r²SCAN is usually too narrow, unless a real 4f level lies inside it."], "values": {"formation_energy_eV_per_atom": -3.327, "energy_above_hull_meV_per_atom": 9, "band_gap_eV": 3.51, "gap_is_direct": true, "least_direct_gap_eV": 3.51, "density_g_per_cm3": 6.49, "volume_Å3_per_atom": 15.71, "magnetic_order_without_4f_moments": "none", "dimensions_of_bonding": 3, "is_polar": false, "nearest_neighbours_Å": {"Nb–O": 1.99, "Sm–O": 2.29, "Ba–O": 3.03}, "neighbours": {"Ba": "12 O at 3.03 Å [BaO₁₂ cuboctahedron]", "Sm": "6 O at 2.29 Å [SmO₆ octahedron]", "Nb": "6 O at 1.99 Å [NbO₆ octahedron]", "O": "1 Nb at 1.99 Å, 1 Sm at 2.29 Å and 4 Ba at 3.03 Å"}, "shortest_distances_of_other_pairs_Å": {"Ba–Sm": 3.71, "Ba–Nb": 3.71}, "lowest_mixture_of_other_formulas": [{"formula": "Ba4Nb2O9", "space_group": "P6_3/m", "share_of_atoms": 0.75, "formation_energy_eV_per_atom": -3.145, "structure_is_from": "the Materials Project"}, {"formula": "Sm2O3", "space_group": "Ia-3", "share_of_atoms": 0.25, "formation_energy_eV_per_atom": -3.729, "structure_is_from": "the Materials Project"}], "energy_above_that_mixture_meV_per_atom": -35}, "measured": ["Measured: density 6.666 g/cm³."], "structure": {"cell": {"a": 8.566}, "sites": [["Ba", "8c", 0.25, 0.25, 0.25], ["Sm", "4a", 0, 0, 0], ["Nb", "4b", 0.5, 0.5, 0.5], ["O", "24e", 0.2673, 0, 0]], "relaxed_in": "r²SCAN", "before_relaxation": {"source": "a calculated one from the Materials Project", "space_group": "Fm-3m", "cell": {"a": 8.66}, "sites": [["Ba", "8c", 0.25, 0.25, 0.25], ["Sm", "4a", 0, 0, 0], ["Nb", "4b", 0.5, 0.5, 0.5], ["O", "24e", 0.2661, 0, 0]]}}, "notes_on_the_results": {"notes": ["Through its 12 O, Ba shares faces with 6 Ba, 4 Sm and 4 Nb, and corners with 12 Ba. Through its 6 O, Sm shares faces with 8 Ba, and corners with 6 Nb. Through its 6 O, Nb shares faces with 8 Ba, and corners with 6 Sm.", "The crystal lies 9 meV per atom above another structure of this formula, one built by analogy with a form of Ba₂NdNbO₆, in space group C2/m. That structure has a formation energy of −3.336 eV per atom and 15.6 Å³ per atom, and is listed with 10 atoms in its primitive cell. On its own mesh of k-points, that structure's gap is 3.6 eV in r²SCAN.", "The relaxed crystal is itself among the listed phases, one from the Materials Project, and the Materials Project or the COD lists a sample in its space group.", "No moments survive from a start with parallel spins.", "The band gap is direct, at Γ."]}, "run_times": {"relaxation_and_ground_state": ["The learned potential PET-OMat, first guess at the structure, which DFT may not use (10 atoms): 7 s on 4 vCPUs (AMD EPYC).", "Our DFT code, r²SCAN single point, 2 runs (10 atoms): 7 s (4×4×4 k-mesh, spin-polarised) and 7 s (6×6×6 k-mesh) on 4 vCPUs (AMD EPYC).", "Our DFT code, r²SCAN relaxation (10 atoms, 4×4×4 k-mesh, 4 steps): 9 s on 4 vCPUs (AMD EPYC).", "Our DFT code, r²SCAN single point with band energies, 2 runs (10 atoms, 4×4×4 k-mesh): 6 s (bands at 8 k-points) and 7 s (bands at 33 k-points) on 4 vCPUs (AMD EPYC).", "Together these used 2.9 vCPU-minutes."]}}